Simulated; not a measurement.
{"formula": "Ba2P6O17", "space_group": "P2_1", "property": "effective masses", "method": {"name": "r²SCAN without spin–orbit coupling or phonons, as the bare bands' conductivity masses, averaged over each edge's carriers at 300 K", "program": "The DFT code and BoltzTraP2 26.3.1", "known_error": "We have no test on bands as narrow as its holes', whose masses depend strongly on the functional, and whose real carriers often hop as small polarons, while in our tests the electrons' masses of 12 semiconductors were 8% off HSE06's."}, "notes": ["A carrier's mass is the harmonic mean over directions.", "The distance to the next band is the least at one k-point, among the states within 0.1 eV of the edge.", "A density-of-states mass gives the effective density of states at 300 K, and can lie under the conductivity mass where a band isn't parabolic.", "Values are capped at 50 mₑ. A heavier mass is only rough, and the interpolation's noise can make it far too light.", "The remaining notes are on the crystal's structure and ground state.", "The gap in r²SCAN is typically 20 to 30% too narrow, by our tests."], "caution": "The crystal's structure or ground state is in some doubt; see the notes after the results.", "values": {"electron_mass_mₑ": 0.53, "electron_masses_by_direction_mₑ": {"along b": 0.52, "at 13° from a": 0.53, "at 13° from the normal to the ab plane": 0.54}, "electron_density_of_states_mass_mₑ": 0.53, "effective_density_of_conduction_states_at_300_K_per_cm3": 9.6e+18, "conduction_bottom_at": "Γ", "distance_to_the_next_conduction_band_eV": 0.7, "hole_mass_mₑ": 41, "hole_masses_by_direction_mₑ": {"at 2° from c": 26, "along b": 49, "at 2° from the normal to the bc plane": "over 50"}, "hole_density_of_states_mass_mₑ": 15, "effective_density_of_valence_states_at_300_K_per_cm3": 1.5e+21, "valence_top_at": "Γ", "distance_to_the_next_valence_band_eV": 0.0}, "structure": {"cell": {"a": 7.388, "b": 13.424, "c": 7.46, "beta": 105.64}, "sites": [["Ba", "2a", 0.1148, 0, 0.2639], ["Ba", "2a", 0.163, 0.2163, 0.7048], ["P", "2a", 0.009, 0.7818, 0.8253], ["P", "2a", 0.0643, 0.4972, 0.2775], ["P", "2a", 0.3864, 0.6918, 0.8448], ["P", "2a", 0.3905, 0.4778, 0.8564], ["P", "2a", 0.3994, 0.7827, 0.4983], ["P", "2a", 0.4789, 0.4688, 0.2765], ["O", "2a", 0.0383, 0.3805, 0.3032], ["O", "2a", 0.0188, 0.2998, 0.9891], ["O", "2a", 0.0595, 0.5474, 0.4532], ["O", "2a", 0.0618, 0.0365, 0.8984], ["O", "2a", 0.0813, 0.1991, 0.2996], ["O", "2a", 0.2039, 0.821, 0.4327], ["O", "2a", 0.2272, 0.4104, 0.7952], ["O", "2a", 0.2374, 0.7727, 0.8556], ["O", "2a", 0.2759, 0.5082, 0.2533], ["O", "2a", 0.2939, 0.5879, 0.8676], ["O", "2a", 0.3691, 0.0316, 0.6132], ["O", "2a", 0.3971, 0.6903, 0.6374], ["O", "2a", 0.4319, 0.2077, 0.0205], ["O", "2a", 0.4638, 0.9859, 0.2433], ["O", "2a", 0.4726, 0.3598, 0.3478], ["O", "2a", 0.4964, 0.4574, 0.0725], ["O", "2a", 0.4905, 0.2532, 0.6297]], "relaxed_in": "r²SCAN", "starting_structure": "a calculated one from the Materials Project"}, "ground_state": {"method": "r²SCAN", "program": "dft", "energy_above_hull_meV_per_atom": 0, "magnetic_order": "none"}, "notes_on_the_results": {"notes": ["Holes, whose edge lies at Γ: 25.8 mₑ at 2° from c, 49.2 along b and 74 at 2° from the normal to the bc plane, with a harmonic mean of 41.4. Their density-of-states mass, with all bands and valleys, is 15.2 mₑ. At the edge's own wavevector, the next band lies 0.03 eV lower. Among the states within 0.1 eV of the edge, that vertical distance falls to zero.", "The remaining notes are on the crystal's structure and ground state.", "Learned potentials relaxed some other structures of this formula and put them higher, and DFT didn't calculate them, so one may still be lower."]}, "run_times": {"this_property": ["r²SCAN single point with band energies, 6 runs (50 atoms, 12 k-points): from 24 s (bands at 13 k-points) to 6.2 min (bands at 320 k-points) on 16 vCPUs (AMD EPYC), summing to 16 min.", "BoltzTraP2, band interpolation and Boltzmann transport (50 atoms, 14 bands, 284 irreducible k-points): 11 s on 4 vCPUs (AMD EPYC).", "Together these used 4.2 vCPU-hours."]}}